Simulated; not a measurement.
{"formula": "La4GaSi3", "space_group": "Pmm2", "property": "plasma frequency and Fermi velocity", "method": {"name": "r²SCAN", "program": "The DFT code and BoltzTraP2 26.3.1", "known_error": "In our tests on 28 metals, its plasma frequencies missed the measured ones by 13% in the median and were mostly too high, most of all in the magnets Fe and FeSn, at 1.7 and 2.6 times the measured."}, "notes": ["BoltzTraP2 interpolated the bands from 636 irreducible k-points. The sums over the Fermi surface are at 300 K, without spin–orbit coupling. The plasma frequency is Drude's, unscreened. All electrons are taken to have one mean free path λ, which isn't calculated. Correlations that make electrons heavier are left out.", "These are the figures of the magnetic order that is given, and can change much with that order.", "The remaining notes are on the crystal's structure and ground state.", "r²SCAN can give a metal moments that are too large, or that the real one lacks, and can choose the wrong order."], "structure": {"cell": {"a": 4.069, "b": 4.561, "c": 11.434}, "sites": [["La", "1a", 0, 0, 0], ["La", "1b", 0, 0.5, 0.4965], ["La", "1c", 0.5, 0, 0.2823], ["La", "1d", 0.5, 0.5, 0.7838], ["Ga", "1a", 0, 0, 0.7064], ["Si", "1b", 0, 0.5, 0.2058], ["Si", "1c", 0.5, 0, 0.5721], ["Si", "1d", 0.5, 0.5, 0.0761]], "relaxed_in": "r²SCAN", "starting_structure": "a calculated one from the Materials Project"}, "values": {"plasma_frequency_eV": 2.37, "rms_fermi_velocity_1e5_m_per_s": 3.35, "resistivity_times_mean_free_path_1e-16_ohm_m2": 32.5, "lowest_plasma_frequency_eV": 0.94, "highest_plasma_frequency_eV": 3.64, "resistivity_times_mean_free_path_along_best_axis_1e-16_ohm_m2": 14.5, "resistivity_times_mean_free_path_along_worst_axis_1e-16_ohm_m2": 172}, "ground_state": {"method": "r²SCAN", "program": "dft", "energy_above_hull_meV_per_atom": 3, "magnetic_order": "antiferromagnetic"}, "notes_on_the_results": {"notes": ["The plasma frequency is 3.64 eV along a, 1.64 along b and 0.94 along c, with a root mean square of 2.37. On their own k-mesh, these sums have 0.51 states per eV and atom at the Fermi level.", "The resistivity times λ is 14.5 × 10⁻¹⁶ Ω m² along a, 56.2 along b and 172 along c, with a harmonic mean of 32.5."]}, "run_times": {"this_property": ["r²SCAN single point with band energies, 7 runs (16 atoms, 252 k-points, spin-polarised): from 71 s (bands at 51 k-points) to 4.4 min (bands at 320 k-points) on 16 vCPUs (AMD EPYC), summing to 21 min.", "BoltzTraP2, band interpolation and Boltzmann transport, 4 runs (16 atoms): from 4 s (18 bands, 51 irreducible k-points) to 7 s (20 bands, 636 irreducible k-points) on 4 vCPUs (AMD EPYC), summing to 21 s.", "Together these used 5.6 vCPU-hours."]}}